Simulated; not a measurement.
{"formula": "C5H4O2N4", "space_group": "P-1", "property": "electric field gradients and quadrupole couplings", "method": {"name": "r²SCAN+rVV10", "program": "dft", "known_error": "In our tests on 74 crystals, 83 quadrupole couplings of various elements lay typically 10% from the measured ones, and within 25% four times in five, though small ones can be far off."}, "notes": ["The gradients are for atoms at rest. Vzz is the tensor's principal value of largest size. A coupling is the size of eQVzz/h, for the isotope's tabulated quadrupole moment Q (Stone, IAEA, INDC(NDS)-0833, 2021). A site's number counts its element's sites in the structure's order.", "Our tests had no ²H, and no ¹⁴N in a molecule. Where water or a CH₃, NH₃ or NH₄ group turns, a measured coupling is an average, and can be far smaller.", "The remaining notes are on the crystal's structure and ground state.", "In a crystal of molecules, the gap in r²SCAN+rVV10 was typically 35 to 45% narrower than by G₀W₀ in our tests."], "caution": "Some of these results are doubtful; see the notes after them.", "values": {"sites": {"C1": {"Vzz_1e21_V_per_m2": 2.27, "asymmetry": 0.65}, "C2": {"Vzz_1e21_V_per_m2": -1.73, "asymmetry": 0.71}, "C3": {"Vzz_1e21_V_per_m2": 2.07, "asymmetry": 0.92}, "C4": {"Vzz_1e21_V_per_m2": 2.27, "asymmetry": 0.89}, "C5": {"Vzz_1e21_V_per_m2": -2.61, "asymmetry": 0.57}, "H1": {"Vzz_1e21_V_per_m2": 2.49, "asymmetry": 0.22, "isotope": "2H", "quadrupole_coupling_size_MHz": 0.172, "highest_NQR_line_MHz": 0.138}, "H2": {"Vzz_1e21_V_per_m2": 2.94, "asymmetry": 0.08, "isotope": "2H", "quadrupole_coupling_size_MHz": 0.203, "highest_NQR_line_MHz": 0.156}, "H3": {"Vzz_1e21_V_per_m2": 3.21, "asymmetry": 0.19, "isotope": "2H", "quadrupole_coupling_size_MHz": 0.221, "highest_NQR_line_MHz": 0.177}, "H4": {"Vzz_1e21_V_per_m2": 2.81, "asymmetry": 0.11, "isotope": "2H", "quadrupole_coupling_size_MHz": 0.195, "highest_NQR_line_MHz": 0.151}, "O1": {"Vzz_1e21_V_per_m2": -13.8, "asymmetry": 0.49, "isotope": "17O", "quadrupole_coupling_size_MHz": 8.54, "highest_NQR_line_MHz": 2.46}, "O2": {"Vzz_1e21_V_per_m2": -13.6, "asymmetry": 0.4, "isotope": "17O", "quadrupole_coupling_size_MHz": 8.4, "highest_NQR_line_MHz": 2.45}, "N1": {"Vzz_1e21_V_per_m2": -6.75, "asymmetry": 0.54, "Vzz_axis": "at 88° to the line to its nearest atom, an H", "isotope": "14N", "quadrupole_coupling_size_MHz": 3.33, "highest_NQR_line_MHz": 2.95}, "N2": {"Vzz_1e21_V_per_m2": -7.72, "asymmetry": 0.03, "Vzz_axis": "at 51° to its shortest bond (to C)", "isotope": "14N", "quadrupole_coupling_size_MHz": 3.81, "highest_NQR_line_MHz": 2.89}, "N3": {"Vzz_1e21_V_per_m2": -5.75, "asymmetry": 0.15, "Vzz_axis": "at 88° to its shortest bond (to C)", "isotope": "14N", "quadrupole_coupling_size_MHz": 2.84, "highest_NQR_line_MHz": 2.24}, "N4": {"Vzz_1e21_V_per_m2": -7.86, "asymmetry": 0.4, "Vzz_axis": "at 87° to the line to its nearest atom, an H", "isotope": "14N", "quadrupole_coupling_size_MHz": 3.88, "highest_NQR_line_MHz": 3.3}}}, "structure": {"cell": {"a": 6.669, "b": 6.678, "c": 7.33, "alpha": 98.42, "beta": 111.73, "gamma": 108.68}, "sites": [["C", "2i", 0.0543, 0.2546, 0.0174], ["C", "2i", 0.0664, 0.2453, 0.8349], ["C", "2i", 0.1531, 0.302, 0.3734], ["C", "2i", 0.251, 0.7614, 0.8685], ["C", "2i", 0.2926, 0.7972, 0.2278], ["H", "2i", 0.1311, 0.7447, 0.5607], ["H", "2i", 0.2149, 0.2645, 0.8026], ["H", "2i", 0.3841, 0.3262, 0.2476], ["H", "2i", 0.4736, 0.8159, 0.2991], ["O", "2i", 0.2948, 0.345, 0.5523], ["O", "2i", 0.4474, 0.772, 0.9038], ["N", "2i", 0.0829, 0.7372, 0.6799], ["N", "2i", 0.1517, 0.7857, 0.3151], ["N", "2i", 0.1736, 0.7724, 0.0213], ["N", "2i", 0.2118, 0.2901, 0.2149]], "relaxed_in": "r²SCAN+rVV10", "starting_structure": "a measured one from the Crystallography Open Database"}, "ground_state": {"method": "r²SCAN+rVV10", "program": "dft", "energy_above_hull_meV_per_atom": 135, "magnetic_order": "none"}, "notes_on_the_results": {"notes": ["By Löwdin's projections, N1's p orbital along the axis of Vzz holds 1.58 electrons, and the two across it 1.25 each on average; N2's p orbital along the axis of Vzz holds 1.56 electrons, and the two across it 1.18 each on average; N4's p orbital along the axis of Vzz holds 1.59 electrons, and the two across it 1.24 each on average. These counts move charge from anions to cations, so they compare only between sites with like neighbours, and to about 0.03 electron. In our tests such counts followed large changes of a gradient, but not always those of about 10%.", "Where the asymmetry is near 1, Vzz's sign and axis say little.", "The remaining notes are on the crystal's structure and ground state.", "Learned potentials relaxed some other structures of this formula and put them higher, and DFT didn't calculate them, so one may still be lower."]}, "run_times": {"this_property": ["r²SCAN+rVV10 single point with electric field gradients (30 atoms, 150 k-points): 19 s on 16 vCPUs (Intel Xeon).", "r²SCAN+rVV10 single point (30 atoms, 150 k-points): 25 s on 16 vCPUs (Intel Xeon).", "Together these used 12 vCPU-minutes."]}}